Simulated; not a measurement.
{"formula": "CsAg3Cl4", "space_group": "Cmmm", "property": "spin–orbit splittings at the band edges", "method": {"name": "r²SCAN with spin–orbit coupling", "program": "dft", "known_error": "In our tests on 11 semiconductors with no atom heavier than tellurium, r²SCAN's split-off energies were typically 5% under the measured ones (in Carrier and Wei, arXiv:cond-mat/0403409), while its gaps are usually too narrow, and its spin splittings have had only one test against measurement (Sakano et al., arXiv:1205.3005)."}, "notes": ["The bands, and so the gap, were made self-consistent with spin–orbit coupling, with no atom moved.", "The crystal has an inversion, which with time reversal keeps every level twofold, so no band's spins are split.", "Coordinates of k are in the reciprocal axes of the conventional cell.", "The remaining notes are on the crystal's structure and ground state.", "r²SCAN+rVV10 puts Cu's and Ag's filled d levels too high, so such a compound's gap is typically 1 to 2 eV too narrow, and can close."], "values": {"r²SCAN_gap_without_the_coupling_eV": 1.36, "r²SCAN_gap_with_the_coupling_eV": 1.34, "valence_top_at": "zone-boundary point k = (0, 1, 0.5)", "conduction_bottom_at": "Γ", "valence_spin_splitting_meV": 0, "valence_spin_splitting_coefficient_α_eV_Å": 0, "conduction_spin_splitting_meV": 0, "conduction_spin_splitting_coefficient_α_eV_Å": 0}, "structure": {"cell": {"a": 7.552, "b": 14.961, "c": 3.997}, "sites": [["Cs", "2a", 0, 0, 0], ["Ag", "2c", 0.5, 0, 0.5], ["Ag", "4j", 0, 0.2427, 0.5], ["Cl", "8q", 0.2365, 0.3708, 0.5]], "relaxed_in": "r²SCAN+rVV10", "starting_structure": "a calculated one from the Alexandria database"}, "ground_state": {"method": "r²SCAN+rVV10", "program": "dft", "energy_above_hull_meV_per_atom": 130, "magnetic_order": "none"}, "notes_on_the_results": {"notes": ["Without the coupling, neither edge is a threefold level that lies clear of the other bands, so no split-off energy is given."]}, "run_times": {"this_property": ["r²SCAN single point, 2 runs (8 atoms): 12 s (54 k-points) and 13 s (168 k-points) on 4 vCPUs (Intel Xeon).", "r²SCAN single point with band energies, 2 runs (8 atoms, 54 k-points): 11 s (bands at 15 k-points) and 26 s (bands at 64 k-points) on 4 vCPUs (Intel Xeon).", "r²SCAN+SOC single point with band energies (8 atoms, 54 k-points, with a search for the band edges over many further k-points): 9 s on 16 vCPUs (Intel Xeon).", "Together these used 6.5 vCPU-minutes."]}}